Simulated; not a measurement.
{"formula": "Ru2HfSi", "space_group": "P4/mmm", "property": "Bader charges", "method": {"name": "r²SCAN, with Bader's analysis of the density", "program": "our DFT code", "known_error": "In our tests on over 100 crystals, our DFT code's and VASP's mean charges of an element differed by 0.01 e in the median, and by about 0.3 e at most, in perchlorates, where our DFT code's match a calculation with all the electrons."}, "notes": ["A Bader charge is not an oxidation state: in a salt it's usually smaller, and in an alloy it also counts how the atoms share the space.", "Our own script averages the atoms' charges, and gives any maximum of the density on a bond between two like atoms of a non-metal or metalloid to those atoms.", "Electrons between the atoms, as in an electride, count as an atom's unless the density has a maximum there.", "The values leave out spin–orbit coupling."], "structure": {"cell": {"a": 4.279, "c": 3.173}, "sites": [["Ru", "2e", 0, 0.5, 0.5], ["Hf", "1a", 0, 0, 0], ["Si", "1c", 0.5, 0.5, 0]], "relaxed_in": "r²SCAN", "starting_structure": "a calculated one from the Open Quantum Materials Database"}, "values": {"mean_charges_e": {"Ru": -0.9, "Hf": 1.64, "Si": 0.16}, "mean_basin_volumes_Å3": {"Ru": 16.9, "Hf": 11.3, "Si": 13.0}}, "ground_state": {"method": "r²SCAN", "program": "our DFT code", "energy_above_hull_meV_per_atom": 70, "magnetic_order": "none"}, "notes_on_the_results": {"notes": ["The remaining notes are on the crystal's structure and ground state.", "The crystal lies 70 meV per atom above another structure of this formula, one from the Materials Project in space group Fm-3m."]}, "run_times": {"this_property": ["Our DFT code, r²SCAN single point with Bader charges (4 atoms, 3,630 k-points): 34 s on 4 vCPUs (Intel Xeon)."]}}